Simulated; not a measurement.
{"formula": "Ba2AgSn6", "space_group": "P-3m1", "property": "Bader charges", "method": {"name": "r²SCAN, with Bader's analysis of the density", "program": "our DFT code", "known_error": "In our tests on over 100 crystals, our DFT code's and VASP's mean charges of an element differed by 0.01 e in the median, and by about 0.3 e at most, in perchlorates, where our DFT code's match a calculation with all the electrons."}, "notes": ["A Bader charge is not an oxidation state: in a salt it's usually smaller, and in an alloy it also counts how the atoms share the space.", "Our own script averages the atoms' charges, and gives any maximum of the density on a bond between two like atoms of a non-metal or metalloid to those atoms.", "Electrons between the atoms, as in an electride, count as an atom's unless the density has a maximum there.", "The values leave out spin–orbit coupling.", "The remaining notes are on the crystal's structure and ground state.", "r²SCAN puts grey tin, the reference for Sn, about 0.1 eV per atom too far below white tin, the metal (against the real difference in Mehl et al., arXiv:2010.07168). So a metal's formation energy can be about 0.1 eV too high for each Sn atom, as our fit to measured intermetallics also finds, with a wide scatter. That changes its energy above the hull only where elemental Sn is a competing phase."], "values": {"mean_charges_e": {"Ba": 1.22, "Ag": -0.35, "Sn": -0.35}, "mean_basin_volumes_Å3": {"Ba": 28.3, "Ag": 23.9, "Sn": 31.1}}, "structure": {"cell": {"a": 7.009, "c": 6.285}, "sites": [["Ba", "2d", "1/3", "2/3", 0.1578], ["Ag", "1a", 0, 0, 0], ["Sn", "6i", 0.173, 0.827, 0.6702]], "relaxed_in": "r²SCAN", "starting_structure": "a calculated one from the Alexandria database"}, "ground_state": {"method": "r²SCAN", "program": "our DFT code", "energy_above_hull_meV_per_atom": 43, "magnetic_order": "none"}, "run_times": {"this_property": ["Our DFT code, r²SCAN single point with Bader charges (9 atoms, 384 k-points): 27 s on 4 vCPUs (AMD EPYC)."]}}